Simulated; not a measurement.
{"formula": "KTl2CuCl5", "space_group": "I4cm", "property": "relaxed structure and formation energy", "method": {"name": "r²SCAN+U+rVV10 (U = 3 eV on Cu)", "program": "our DFT code", "known_error": "On oxides, oxysalts and halides of mono- and divalent Cu in our tests, each left out of the fit of its elements' energies, it missed measured formation enthalpies by 0.02 eV per atom on average. Its competing phases and elements may have used any of our builds. Put on one zero, their energies agreed within 0.13 meV per atom in nine of ten, but about one magnetic run in fifty ended in another state."}, "notes": ["A learned potential took the relaxation's first steps, and DFT finished it. No distortion of lower symmetry was looked for, except any that an order of spins or orbitals brings, so the crystal may be unstable against one.", "The values with spin–orbit coupling rest on a further run, with no atom moved and the spins started along c. All the others leave it out. In our tests on six compounds, our DFT code and VASP differed by 0.01 eV per atom on average in the coupling's effect on the formation energy.", "The hull is built from a list of measured and predicted phases of these elements, in the same method. Most of those were relaxed by a learned potential and then loosely by DFT, which in a few left the potential's cell as it was.", "The energies of the metals with a U, and of O₂, F₂ and Cl₂, each have a shift that is fitted to measured formation enthalpies.", "A label such as Cl1 counts that element's sites, in the structure's order.", "The formation energy is relative to bcc K, hcp Tl, Cu's fitted energy and Cl₂'s fitted energy.", "Our list of phases has no other structure of this formula, so none was compared.", "Its gap is called direct or indirect in the zone of the magnetic cell, which is twice as large as the crystal's primitive cell and folds its bands.", "In our tests on five chlorides and bromides, the gap in r²SCAN with a U was up to 1.5 eV too narrow.", "r²SCAN+U+rVV10 can choose the wrong magnetic order, or give one to a crystal that really has none.", "Where Cu is beyond divalent, the gap and the moments can be false: r²SCAN with a U gave both to LaCuO₃, whose films are paramagnetic metals (Wang et al., arXiv:2504.07369, 2025).", "With a U, an order of the d orbitals can distort a crystal far more than it really does."], "caution": "Some of these results are doubtful; see the notes after them.", "values": {"formation_energy_eV_per_atom": -1.241, "energy_above_hull_meV_per_atom": 37, "band_gap_eV": 0.16, "gap_is_direct": false, "least_direct_gap_eV": 0.21, "density_g_per_cm3": 4.8, "volume_Å3_per_atom": 26.46, "magnetic_order": "antiferromagnetic", "kind_of_order_is_decided_in_this_method": true, "net_moment_μB_per_formula_unit": 0.0, "formation_energy_with_spin_orbit_eV_per_atom": -1.202, "band_gap_with_spin_orbit_eV": 0.15, "dimensions_of_bonding": 3, "is_polar": true, "nearest_neighbours_Å": {"Cu–Cl": 2.22, "Tl–Cl": 3.05, "K–Cl": 3.35}, "neighbours": {"K": "10 Cl at 3.35 to 3.71 Å", "Tl": "8 Cl at 3.05 to 3.36 Å and 1 Tl at 3.59 Å", "Cu": "4 Cl (2 at 2.22 and 2 at 2.29 Å) [CuCl₄ tetrahedron, angles 102 to 113°]", "Cl1": "4 Tl at 3.05 Å and 2 K at 3.58 and 3.71 Å", "Cl2": "1 Cu at 2.22 Å, 3 Tl (1 at 3.14 and 2 at 3.36 Å) and 2 K at 3.40 Å", "Cl3": "1 Cu at 2.29 Å, 3 Tl (1 at 3.07 and 2 at 3.36 Å) and 2 K at 3.35 Å"}, "lowest_mixture_of_other_formulas": [{"formula": "KCuCl3", "space_group": "P2_1/c", "share_of_atoms": 0.556, "formation_energy_eV_per_atom": -1.373, "structure_is_from": "the Materials Project"}, {"formula": "TlCl", "space_group": "Pm-3m", "share_of_atoms": 0.444, "formation_energy_eV_per_atom": -1.158, "structure_is_from": "the Materials Project"}], "energy_above_that_mixture_meV_per_atom": 37}, "structure": {"cell": {"a": 8.085, "c": 14.572}, "sites": [["K", "4a", 0, 0, 0], ["Tl", "8c", 0.1571, 0.6571, 0.2456], ["Cu", "4b", 0.5, 0, 0.4956], ["Cl", "4a", 0, 0, 0.2455], ["Cl", "8c", 0.151, 0.651, 0.8999], ["Cl", "8c", 0.1561, 0.6561, 0.5943]], "relaxed_in": "r²SCAN+U+rVV10 (U = 3 eV on Cu)", "before_relaxation": {"source": "a calculated one from the Alexandria database", "space_group": "I4/mcm", "cell": {"a": 8.443, "c": 14.574}, "sites": [["K", "4a", 0, 0, 0.25], ["Tl", "8h", 0.1687, 0.6687, 0], ["Cu", "4b", 0, 0.5, 0.25], ["Cl", "4c", 0, 0, 0], ["Cl", "16l", 0.147, 0.647, 0.349]]}}, "notes_on_the_results": {"notes": ["The crystal's relaxation began in space group I4/mcm with 18 atoms in the primitive cell, and didn't keep that symmetry.", "Through its 8 Cl, Tl shares faces with 5 Tl, edges with 2 Cu, and corners with 2 Tl and 2 Cu. Through its 4 Cl, Cu shares edges with 4 Tl, and corners with 4 Tl. That count leaves out K.", "Occupations of the d shells' natural orbitals, out of 1 for each spin, with U = 3 eV on Cu: Cu, majority 1.00 × 2, 0.99 × 3 and minority 1.00 × 2, 0.99 × 2, 0.49.", "The electrons with a U may settle in several states, and this is the lowest that a search found in this cell. The orbitals with a U have less symmetry than the starting structure, and the atoms were free to follow.", "Spin–orbit coupling changes the gap by at most a third, and on average narrows the direct gaps by under a third of the least one, so the bands are taken not to be inverted by it. Its band edges weren't searched for again with spin–orbit coupling, so its gap with that may be too wide."]}, "run_times": {"relaxation_and_ground_state": ["The learned potential PET-MAD, first guess at the structure, which DFT may not use (18 atoms): 11 s on 4 vCPUs (AMD EPYC).", "Our DFT code, r²SCAN+U+rVV10 single point (18 atoms, 3×3×3 k-mesh, spin-polarised): 2.2 min on 4 vCPUs (Intel Xeon).", "Our DFT code, r²SCAN+U+rVV10 search for the lowest filling of the orbitals, 3 runs (spin-polarised, light settings): from 1.9 min (36 atoms, 4 k-points) to 9.5 min (18 atoms, 9 k-points) on 4 vCPUs (Intel Xeon), summing to 17 min.", "Our DFT code, r²SCAN+U+rVV10 single point, 7 runs (18 atoms): from 28 s (36 k-points, light settings) to 49 s (3×3×3 k-mesh, spin-polarised) on 4 vCPUs (Intel Xeon), summing to 4.8 min.", "Our DFT code, r²SCAN+U+rVV10 single point, 10 runs (spin-polarised, light settings): from 16 s (36 atoms, 8 k-points) to 61 s (36 atoms, 32 k-points) on 16 vCPUs (Intel Xeon), summing to 4.2 min.", "Our DFT code, r²SCAN+U+rVV10 relaxation, 6 runs (spin-polarised): from 26 s (18 atoms, 5×5×5 k-mesh, 2 steps) to 1.7 min (36 atoms, 108 k-points, 2 steps) on 16 vCPUs (Intel Xeon), summing to 6.1 min.", "Our DFT code, r²SCAN+U+rVV10 single point with band energies, 3 runs (36 atoms, spin-polarised): from 43 s (16 k-points, bands at 11 k-points) to 3.7 min (108 k-points, bands at 33 k-points) on 16 vCPUs (Intel Xeon), summing to 6.8 min.", "Our DFT code, r²SCAN+U+rVV10+SOC single point with band energies (36 atoms, 16 k-points, bands at 11 k-points): 1.9 min on 16 vCPUs (Intel Xeon).", "Together these used 6.7 vCPU-hours."]}}